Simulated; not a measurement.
{"formula": "Ca2MgAl2Si3O12", "space_group": "P-1", "property": "relaxed structure and formation energy", "method": {"name": "r²SCAN", "program": "dft", "known_error": "On oxides and halides in our tests, it missed measured formation enthalpies by 0.07 eV per atom and volumes by 1% on average. Its competing phases and elements may have used one too. Put on one zero, their energies agreed within 0.13 meV per atom in nine of ten, but about one magnetic run in fifty ended in another state."}, "notes": ["A learned potential took the relaxation's first steps, and DFT finished it. No distortion of lower symmetry was looked for, except any that an order of spins or orbitals brings, so the crystal may be unstable against one.", "The hull is built from a list of measured and predicted phases of these elements, in the same method. Most of those were relaxed by a learned potential and then loosely by DFT, which in a few left the potential's cell as it was.", "A label such as Ca1 counts that element's sites, in the structure's order.", "The relaxed crystal is itself among the listed phases, one from the Materials Project.", "The gap in r²SCAN is typically 20 to 30% too narrow, by our tests."], "caution": "Some of these results are doubtful; see the notes after them.", "values": {"formation_energy_eV_per_atom": -3.247, "energy_above_hull_meV_per_atom": 6, "cohesive_energy_eV_per_atom": 6.3, "band_gap_eV": 5.86, "gap_is_direct": false, "least_direct_gap_eV": 5.88, "density_g_per_cm3": 3.36, "volume_Å3_per_atom": 10.73, "magnetic_order": "none", "dimensions_of_bonding": 3, "is_polar": false, "nearest_neighbours_Å": {"Si–O": 1.59, "Al–O": 1.73, "Mg–O": 2.03, "Ca–O": 2.32}, "neighbours": {"Ca1 and Ca2": "8 O at 2.32 to 2.76 Å", "Mg": "6 O at 2.03 to 2.13 Å [MgO₆ octahedron, angles 79 to 99°]", "Al1": "4 O at 1.73 to 1.79 Å [AlO₄ tetrahedron, angles 101 to 125°]", "Al2": "6 O at 1.84 to 2.06 Å [AlO₆ octahedron, uneven bonds, angles 80 to 96°]", "Si1, Si2 and Si3": "4 O at 1.59 to 1.68 Å [SiO₄ tetrahedron, angles 103 to 118°]", "O1 and O9": "1 Si at 1.59 Å, 1 Mg at 2.03 to 2.05 Å and 1 Ca at 2.32 to 2.37 Å", "O2": "1 Si at 1.61 Å, 1 Al at 1.95 Å (Si–O–Al 145°) and 1 Ca at 2.41 Å", "O3 and O6": "2 Si at 1.66 to 1.68 Å (136 to 139° apart) and 2 Ca at 2.56 to 2.76 Å", "O4 and O5": "1 Si at 1.63 to 1.64 Å, 1 Al at 1.77 to 1.79 Å (Si–O–Al 133 to 134°) and 2 Ca at 2.44 to 2.66 Å", "O7 and O8": "1 Si at 1.62 to 1.63 Å, 1 Al at 1.95 to 2.06 Å, 1 Mg at 2.07 to 2.13 Å and 1 Ca at 2.38 to 2.39 Å", "O10": "2 Al at 1.73 and 1.84 Å (147° apart) and 1 Ca at 2.36 Å", "O11": "1 Si at 1.60 Å, 2 Mg at 2.05 and 2.12 Å and 1 Ca at 2.34 Å", "O12": "3 Al (1 at 1.76, 1 at 1.92 and 1 at 1.93 Å) and 1 Ca at 2.39 Å"}, "shortest_distances_of_other_pairs_Å": {"Al–Al": 2.95, "Ca–Si": 3.04, "Si–Si": 3.09, "Ca–Al": 3.1, "Mg–Mg": 3.12, "Mg–Al": 3.12, "Al–Si": 3.14, "Mg–Si": 3.17, "Ca–Mg": 3.24}, "lowest_mixture_of_other_formulas": [{"formula": "CaMgSi2O6", "space_group": "C2/c", "share_of_atoms": 0.5, "formation_energy_eV_per_atom": -3.194, "structure_is_from": "the Materials Project"}, {"formula": "Ca3Al2Si3O12", "space_group": "Ia-3d", "share_of_atoms": 0.333, "formation_energy_eV_per_atom": -3.313, "structure_is_from": "the Materials Project"}, {"formula": "Al2O3", "space_group": "R-3c", "share_of_atoms": 0.167, "formation_energy_eV_per_atom": -3.308, "structure_is_from": "the Materials Project"}], "energy_above_that_mixture_meV_per_atom": 6}, "structure": {"cell": {"a": 6.505, "b": 6.546, "c": 10.558, "alpha": 78.29, "beta": 77.72, "gamma": 84.21}, "sites": [["Ca", "2i", 0.1887, 0.3094, 0.3766], ["Ca", "2i", 0.1953, 0.2963, 0.8707], ["Mg", "2i", 0.4049, 0.0947, 0.1257], ["Al", "2i", 0.314, 0.6105, 0.6079], ["Al", "2i", 0.4115, 0.0844, 0.6212], ["Si", "2i", 0.1147, 0.8113, 0.3624], ["Si", "2i", 0.1221, 0.7996, 0.8608], ["Si", "2i", 0.3076, 0.6238, 0.1139], ["O", "2i", 0.1096, 0.1059, 0.0896], ["O", "2i", 0.1233, 0.096, 0.5943], ["O", "2i", 0.1234, 0.6821, 0.2411], ["O", "2i", 0.1269, 0.6518, 0.7529], ["O", "2i", 0.1574, 0.6303, 0.4877], ["O", "2i", 0.1737, 0.6324, 0.9956], ["O", "2i", 0.2997, 0.9739, 0.3239], ["O", "2i", 0.3054, 0.9663, 0.806], ["O", "2i", 0.3885, 0.3903, 0.1647], ["O", "2i", 0.395, 0.3516, 0.6534], ["O", "2i", 0.4769, 0.7989, 0.0698], ["O", "2i", 0.4806, 0.8192, 0.5636]], "relaxed_in": "r²SCAN", "before_relaxation": {"source": "a calculated one from the Materials Project", "space_group": "P-1", "cell": {"a": 6.594, "b": 6.616, "c": 10.65, "alpha": 78.35, "beta": 77.59, "gamma": 84.05}, "sites": [["Ca", "2i", 0.1906, 0.3093, 0.3768], ["Ca", "2i", 0.1969, 0.3003, 0.8714], ["Mg", "2i", 0.4045, 0.0941, 0.1255], ["Al", "2i", 0.3132, 0.6125, 0.6091], ["Al", "2i", 0.4095, 0.0878, 0.6213], ["Si", "2i", 0.1152, 0.8105, 0.3629], ["Si", "2i", 0.1205, 0.8034, 0.8614], ["Si", "2i", 0.3079, 0.6237, 0.1136], ["O", "2i", 0.1109, 0.1057, 0.0866], ["O", "2i", 0.1238, 0.1007, 0.5935], ["O", "2i", 0.1238, 0.6808, 0.2418], ["O", "2i", 0.1249, 0.6561, 0.7532], ["O", "2i", 0.1579, 0.6304, 0.4886], ["O", "2i", 0.1737, 0.6329, 0.9956], ["O", "2i", 0.2996, 0.9731, 0.3235], ["O", "2i", 0.3047, 0.9688, 0.8065], ["O", "2i", 0.3876, 0.3891, 0.1649], ["O", "2i", 0.3914, 0.3533, 0.6554], ["O", "2i", 0.4768, 0.7983, 0.0694], ["O", "2i", 0.4795, 0.8204, 0.5634]]}}, "notes_on_the_results": {"notes": ["Through its 8 O, Ca1 shares edges with 2 Ca, 1 Mg, 3 Al and 3 Si, and corners with 2 Al and 2 Si. Through its 8 O, Ca2 shares edges with 2 Ca, 2 Mg, 2 Al and 3 Si, and corners with 4 Si. Through its 6 O, Mg shares edges with 3 Ca, 1 Mg and 1 Al, and corners with 6 Si. Through its 4 O, Al1 shares edges with 2 Ca, and corners with 2 Ca, 3 Al (Al–O–Al 118 to 147°) and 2 Si. Through its 6 O, Al2 shares edges with 3 Ca, 1 Mg and 1 Al, and corners with 3 Al (Al–O–Al 118 to 147°) and 3 Si. Through its 4 O, Si1 shares edges with 2 Ca, and corners with 2 Ca, 1 Mg, 3 Al and 1 Si (Si–O–Si 136°). Through its 4 O, Si2 shares edges with 2 Ca, and corners with 2 Ca, 2 Mg, 2 Al and 1 Si (Si–O–Si 139°). Through its 4 O, Si3 shares edges with 2 Ca, and corners with 2 Ca, 3 Mg and 2 Si (Si–O–Si 136 to 139°).", "The formation energy is relative to fcc Ca, hcp Mg, fcc Al, diamond Si and O₂ molecules.", "Learned potentials relaxed some other structures of this formula and put them higher, and DFT didn't calculate them, so one may still be lower. The nearest is in space group P1, and is estimated to lie about 10 meV per atom higher.", "No moments survive from a start with parallel spins.", "The band gap is indirect, from a point near k = (−0.19, 0.21, 0.13) to Γ. At their nearest, the two edges' k-points lie 0.30 Å⁻¹ apart. The least direct gap lies at Γ. Here k is in the reciprocal axes of the conventional cell."]}, "run_times": {"relaxation_and_ground_state": ["The learned potential PET-MAD, first guess at the structure, which DFT may not use (40 atoms): 14 s on 4 vCPUs (Intel Xeon).", "r²SCAN single point, 2 runs (40 atoms): 13 s (24 k-points, spin-polarised) and 22 s (90 k-points) on 16 vCPUs (AMD EPYC).", "r²SCAN relaxation (40 atoms, 24 k-points, 5 steps): 16 s on 16 vCPUs (AMD EPYC).", "r²SCAN single point with band energies, 2 runs (40 atoms, 24 k-points): 14 s (bands at 22 k-points) and 30 s (bands at 107 k-points) on 16 vCPUs (AMD EPYC).", "Together these used 26 vCPU-minutes."]}}